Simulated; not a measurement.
{"material": "amorphous Si₇₃C₂₇ at 2.199 g/cm³", "family": "covalent amorphous films", "design": {"base": "Si", "second": "C", "second_percent": 27, "third": null, "third_percent": 0, "fourth": null, "fourth_percent": 0, "packing": 90}, "nominal_atomic_percent": {"C": 27.0, "Si": 73.0}, "method": "One cell of this glass, which learned potentials quenched from the melt and DFT then relaxed. One cell's values scatter about the glass's. Springs hindered gas molecules from forming while it was hot, and where there is Si they also hinder any O from bonding to C or H. The density is an input. So fast a quench leaves far more dangling bonds than a real film has, and the composition may really crystallise or unmix. VASP then calculated the cells in r²SCAN+rVV10 at one k-point, without spin. A learned potential proposes how the ions follow a strain or a field, and directions in which it slides are pinned. That can leave one cell's modulus a fifth too high. The moduli are Voigt's averages, an upper bound. Neighbours are counted within 0.4 Å of the sum of their covalent radii but not across four-membered rings, and their means are over the atoms other than hydrogen. The mean bond length averages each kind of bond's median, and leaves out bonds to hydrogen. The formation energy is from the elements' crystals and molecules, with no correction. The electrons' responses are plain r²SCAN's. The spectrum is of independent electrons on a finer mesh, with the empty bands raised by HSE06's shift. The index is at 633 nm, from ε∞ in a finite field, with that spectrum's dispersion.", "check_against_measurements": {"summary": "Against measurements on deposited films, at their measured densities, this method's mean error, and its root-mean-square error in a change, were: Young's modulus 15% high and 31% (9 cases, and 4 with no value); index 31% high and 76% (10 cases, and 7 with no value); dielectric constant κ 4% low and 23% (13 cases, and 1 with no value). Over amorphous materials of all sorts, they were 1% high and 2% for 50 bond lengths, and 1% high and 13% for 53 coordination numbers. The index did no better than predicting no change. No formation energy or thermal conductivity was compared.", "properties": {"Young's modulus": {"bar": "missed, with an error in a change of 31%, against a bar of 22% and 143% for predicting no change", "least_change_taken_as_resolved": "37%"}, "dielectric constant κ": {"bar": "missed, with an error in a change of 23%, against a bar of 15% and 40% for predicting no change", "least_change_taken_as_resolved": "27%"}, "mean bond length": {"bar": "missed, with an error in a change of 2.7% among films, against a bar of 2% and 22% for predicting no change", "least_change_taken_as_resolved": "4%"}, "mean coordination number": {"bar": "missed, with an error in a change of 13% (15% among films), against a bar of 10% and 69% for predicting no change", "least_change_taken_as_resolved": "17%"}}, "failed": {"refractive index": "an error in a change of 76%, against a bar of 3.5% and 18% for predicting no change"}}, "atoms_in_the_cell": {"C": 27, "Si": 73}, "density_g_per_cm3": 2.199, "youngs_modulus_gpa": 118.22, "mean_coordination": 3.9, "mean_bond_length_angstrom": 2.144, "formation_energy_ev_per_atom": 0.301, "pressure_gpa": -4.51, "bulk_modulus_gpa": 63.5, "shear_modulus_gpa": 49.684, "failures": [], "structure_from_the_learned_potential": {"cubic_cell_side_angstrom": 12.149, "positions_angstrom": {"C": [[4.989, 3.549, 1.401], [11.995, 3.413, 5.811], [2.954, 10.789, 5.734], [7.862, 2.419, 3.43], [6.823, 0.511, 5.342], [1.597, 11.26, 8.412], [3.092, 7.72, 4.633], [10.763, 2.936, 3.008], [11.961, 11.437, 6.252], [11.422, 0.213, 10.509], [1.838, 2.604, 3.644], [2.604, 4.57, 5.947], [9.543, 4.109, 7.89], [4.41, 12.016, 8.292], [2.253, 1.596, 6.579], [3.589, 5.275, 3.247], [9.446, 11.773, 8.021], [4.814, 2.85, 4.599], [4.484, 3.114, 7.912], [7.198, 3.464, 6.198], [5.184, 5.691, 6.038], [9.658, 1.77, 5.849], [2.297, 1.687, 9.81], [5.628, 0.662, 2.316], [9.439, 4.817, 4.9], [6.688, 5.141, 3.56], [11.838, 1.486, 8.186]], "Si": [[3.258, 10.663, 9.039], [3.967, 8.686, 7.813], [10.508, 11.02, 9.408], [3.56, 5.893, 5.022], [0.871, 0.505, 9.407], [3.546, 2.256, 11.162], [4.34, 1.722, 1.366], [6.401, 6.487, 4.832], [2.918, 11.171, 3.861], [9.544, 1.67, 3.949], [6.693, 4.111, 0.623], [2.3, 1.052, 2.664], [9.149, 11.312, 1.142], [8.074, 0.872, 8.507], [7.076, 0.454, 1.072], [0.369, 11.894, 1.926], [2.949, 2.77, 5.164], [2.078, 4.235, 2.642], [4.895, 11.079, 2.507], [0.337, 5.761, 3.448], [10.404, 11.779, 3.143], [7.262, 8.169, 1.643], [6.148, 11.234, 11.522], [4.189, 10.241, 0.381], [10.061, 5.901, 8.156], [4.863, 8.086, 3.852], [4.619, 10.799, 6.769], [10.432, 2.43, 1.192], [2.504, 8.887, 6.001], [7.803, 1.656, 6.367], [7.758, 5.736, 2.079], [6.192, 1.484, 3.948], [8.895, 9.246, 9.771], [8.839, 6.467, 5.73], [9.017, 2.959, 9.348], [5.061, 4.179, 3.186], [3.399, 1.55, 8.095], [10.201, 4.84, 3.19], [4.862, 6.418, 7.801], [7.96, 9.693, 11.967], [5.398, 3.691, 6.237], [8.959, 6.906, 9.907], [6.481, 9.72, 3.587], [7.797, 3.97, 4.473], [3.272, 4.618, 7.805], [1.021, 9.93, 3.137], [0.769, 2.644, 7.256], [0.163, 6.19, 7.719], [0.104, 2.942, 4.067], [11.372, 10.369, 4.764], [3.319, 4.211, 0.581], [6.814, 10.894, 5.706], [6.899, 5.971, 9.083], [1.075, 3.051, 10.681], [1.842, 7.664, 3.106], [8.094, 2.506, 1.529], [5.347, 2.694, 9.621], [0.047, 10.352, 7.912], [10.71, 0.559, 6.961], [7.077, 4.032, 10.413], [0.773, 5.058, 5.744], [10.184, 3.547, 6.188], [4.928, 8.158, 1.407], [0.278, 8.328, 6.883], [10.147, 8.655, 6.017], [5.921, 0.333, 9.417], [7.881, 4.783, 7.331], [8.611, 10.158, 7.389], [1.249, 4.439, 8.838], [1.67, 11.907, 6.552], [11.048, 0.25, 0.201], [11.126, 2.014, 9.862], [3.408, 6.445, 1.726]]}}, "structure_relaxed_by_dft": {"cubic_cell_side_angstrom": 12.149, "positions_angstrom": {"C": [[4.982, 3.573, 1.379], [12.001, 3.405, 5.813], [2.948, 10.785, 5.744], [7.879, 2.416, 3.415], [6.85, 0.545, 5.335], [1.61, 11.269, 8.437], [3.094, 7.723, 4.627], [10.776, 2.916, 3.015], [11.968, 11.405, 6.261], [11.375, 0.211, 10.508], [1.842, 2.592, 3.663], [2.615, 4.569, 5.963], [9.552, 4.106, 7.888], [4.408, 12.02, 8.337], [2.257, 1.594, 6.587], [3.585, 5.274, 3.249], [9.434, 11.773, 8.012], [4.822, 2.853, 4.594], [4.5, 3.109, 7.923], [7.217, 3.489, 6.193], [5.189, 5.692, 6.033], [9.666, 1.765, 5.857], [2.251, 1.725, 9.878], [5.612, 0.686, 2.316], [9.445, 4.829, 4.889], [6.691, 5.137, 3.525], [11.836, 1.458, 8.174]], "Si": [[3.255, 10.652, 9.079], [3.981, 8.695, 7.811], [10.496, 11.023, 9.401], [3.562, 5.893, 5.019], [0.86, 0.507, 9.427], [3.557, 2.258, 11.16], [4.345, 1.748, 1.338], [6.389, 6.477, 4.803], [2.89, 11.175, 3.871], [9.544, 1.663, 3.955], [6.699, 4.11, 0.617], [2.299, 1.051, 2.661], [9.13, 11.314, 1.173], [8.077, 0.873, 8.517], [7.087, 0.466, 1.096], [0.373, 11.897, 1.921], [2.962, 2.762, 5.175], [2.09, 4.211, 2.656], [4.857, 11.119, 2.525], [0.374, 5.753, 3.434], [10.404, 11.765, 3.161], [7.255, 8.2, 1.661], [6.203, 11.253, 11.525], [4.267, 10.239, 0.366], [10.087, 5.883, 8.191], [4.865, 8.08, 3.834], [4.604, 10.801, 6.793], [10.478, 2.426, 1.187], [2.494, 8.884, 5.993], [7.821, 1.688, 6.379], [7.757, 5.751, 2.052], [6.187, 1.51, 3.945], [8.879, 9.239, 9.729], [8.792, 6.488, 5.694], [9.014, 2.953, 9.343], [5.06, 4.185, 3.17], [3.377, 1.565, 8.124], [10.23, 4.843, 3.184], [4.871, 6.417, 7.798], [7.992, 9.698, 11.947], [5.413, 3.693, 6.23], [8.948, 6.911, 9.89], [6.426, 9.754, 3.625], [7.807, 3.973, 4.445], [3.285, 4.614, 7.826], [1.012, 9.91, 3.126], [0.758, 2.623, 7.25], [0.175, 6.172, 7.698], [0.102, 2.882, 4.085], [11.373, 10.347, 4.763], [3.267, 4.181, 0.585], [6.805, 10.932, 5.711], [6.9, 5.948, 9.077], [0.893, 3.102, 10.685], [1.859, 7.65, 3.078], [8.114, 2.523, 1.507], [5.353, 2.693, 9.637], [0.057, 10.34, 7.942], [10.713, 0.54, 6.955], [7.085, 4.021, 10.421], [0.784, 5.04, 5.718], [10.191, 3.545, 6.178], [4.918, 8.113, 1.407], [0.294, 8.327, 6.908], [10.155, 8.649, 6.037], [5.944, 0.339, 9.439], [7.921, 4.84, 7.287], [8.578, 10.166, 7.382], [1.243, 4.416, 8.819], [1.671, 11.906, 6.571], [11.04, 0.25, 0.207], [11.098, 2.008, 9.831], [3.408, 6.393, 1.668]]}}, "run_times": ["melt and quenches on learned NEPs in LAMMPS, and an anneal on PET-MAD-S 1.6, 6 runs (100 atoms): 2,078 to 3,141 s each on 4 vCPUs (Intel Xeon).", "r²SCAN+rVV10 relaxation in VASP, 6 runs (100 atoms): 343 to 1,399 s each on 16 vCPUs (AMD EPYC, Intel Xeon).", "r²SCAN response to a field in VASP, with no result, 2 runs: 51 to 95 s each on 16 vCPUs (AMD EPYC, Intel Xeon).", "r²SCAN+rVV10 elastic constants in VASP, 6 runs (100 atoms): 679 to 1,613 s each on 16 vCPUs (AMD EPYC, Intel Xeon).", "HSE06 levels in VASP, 4 runs (100 atoms): 94 to 148 s each on 16 vCPUs (AMD EPYC, Intel Xeon).", "r²SCAN optical spectrum in VASP, 4 runs (100 atoms): 317 to 697 s each on 16 vCPUs (AMD EPYC, Intel Xeon).", "r²SCAN response to a field in VASP, 2 runs (100 atoms): 1,521 to 2,594 s each on 16 vCPUs (AMD EPYC).", "r²SCAN+rVV10 force constants in VASP, 2 runs (100 atoms): 415 to 489 s each on 16 vCPUs (AMD EPYC, Intel Xeon)."]}